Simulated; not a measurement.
{"formula": "SnS", "space_group": "Pnma", "property": "Bader charges", "method": {"name": "r²SCAN+rVV10, with Bader's analysis of the density", "program": "our DFT code", "known_error": "In our tests on over 100 crystals, our DFT code's and VASP's mean charges of an element differed by 0.01 e in the median, and by about 0.3 e at most, in perchlorates, where our DFT code's match a calculation with all the electrons."}, "notes": ["A Bader charge is not an oxidation state: in a salt it's usually smaller, and in an alloy it also counts how the atoms share the space.", "Our own script averages the atoms' charges, and gives any maximum of the density on a bond between two like atoms of a non-metal or metalloid to those atoms.", "The values leave out spin–orbit coupling."], "caution": "The crystal's structure or ground state is in some doubt; see the notes after the results.", "structure": {"cell": {"a": 11.177, "b": 3.956, "c": 4.444}, "sites": [["Sn", "4c", 0.1186, 0.25, 0.1289], ["S", "4c", 0.3501, 0.25, 0.0154]], "relaxed_in": "r²SCAN+rVV10", "starting_structure": "a measured one from the Crystallography Open Database"}, "values": {"mean_charges_e": {"Sn": 1.02, "S": -1.02}, "mean_basin_volumes_Å3": {"Sn": 22.7, "S": 26.4}}, "ground_state": {"method": "r²SCAN+rVV10", "program": "our DFT code", "energy_above_hull_meV_per_atom": 0, "magnetic_order": "none"}, "notes_on_the_results": {"notes": ["The remaining notes are on the crystal's structure and ground state.", "At its size, the gap in r²SCAN+rVV10 is typically 20 to 40% too narrow, by our tests, and can be under half the real one."]}, "run_times": {"this_property": ["Our DFT code, r²SCAN+rVV10 single point with Bader charges (8 atoms, 210 k-points): 22 s on 4 vCPUs (Intel Xeon)."]}}